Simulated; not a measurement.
{"formula": "ScGaTeO6", "space_group": "P-31c", "property": "elastic stiffness", "method": {"name": "r²SCAN, from the stresses under strains of about 1% with the atoms relaxed, at 0 K", "program": "dft", "known_error": "In our tests of r²SCAN on semiconductors and insulators without moments, the bulk modulus was typically 6% from the measured one (167 crystals), and the shear modulus 4%, mostly too high (57)."}, "notes": ["The constants are the independent ones, in Voigt's notation, with x along a and y in the plane of a and b.", "The first three moduli are a polycrystal's, as Hill's means of Reuss's and Voigt's bounds, and they give the sound speeds and the Debye temperature. The hydrostatic bulk modulus is a single crystal's, in the limit of zero pressure. The minimum conductivity is Cahill's estimate of what vibrations alone would carry in the same solid fully disordered, at high temperature, and isn't the crystal's.", "An elastically stable crystal can still have unstable vibrations.", "The values leave out spin–orbit coupling.", "The remaining notes are on the crystal's structure and ground state.", "The gap in r²SCAN is typically 20 to 30% too narrow, by our tests."], "values": {"bulk_modulus_GPa": 178, "shear_modulus_GPa": 94.2, "young_modulus_GPa": 240, "poisson_ratio": 0.28, "elastically_stable": true, "elastic_constants_GPa": {"C11": 339, "C12": 147, "C13": 112, "C33": 227, "C44": 103, "C15": 14.4}, "density_g_per_cm3": 5.59, "hydrostatic_bulk_modulus_GPa": 173, "bulk_modulus_bounds_GPa": [173, 183], "shear_modulus_bounds_GPa": [92.5, 95.8], "universal_anisotropy_index": 0.24, "bulk_over_shear_modulus": 1.89, "young_moduli_along_x_y_z_GPa": [250, 250, 176], "linear_compressibilities_along_x_y_z_per_TPa": [1.35, 1.35, 3.07], "longitudinal_sound_speed_km_per_s": 7.37, "transverse_sound_speed_km_per_s": 4.11, "mean_sound_speed_km_per_s": 4.57, "debye_temperature_K": 609, "minimum_lattice_thermal_conductivity_W_per_m_K": 1.7}, "structure": {"cell": {"a": 5.038, "c": 9.15}, "sites": [["Sc", "2b", 0, 0, 0], ["Ga", "2c", "1/3", "2/3", 0.25], ["Te", "2d", "2/3", "1/3", 0.25], ["O", "12i", 0.0082, 0.3543, 0.6342]], "relaxed_in": "r²SCAN", "starting_structure": "a calculated one from the Alexandria database"}, "ground_state": {"method": "r²SCAN", "program": "dft", "energy_above_hull_meV_per_atom": 23, "magnetic_order": "none"}, "run_times": {"this_property": ["r²SCAN relaxation in a fixed cell for the elastic constants, 5 runs (18 atoms, 144 k-points): from 10 s (1 step) to 24 s (5 steps) on 16 vCPUs, summing to 87 s."]}}